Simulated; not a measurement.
{"formula": "Zr3TlS", "space_group": "Cmcm", "property": "optical response and colour of a metal", "method": {"name": "r²SCAN", "program": "dft", "known_error": "In our tests on 21 metals, its reflectance near 633 nm missed the measured one by 4 percentage points in the median, but by 19 to 28 in copper, TiN and AuAl₂, and in an earlier test by 38 in VN."}, "notes": ["The spectrum is that of independent particles, without local fields or spin–orbit coupling. The free electrons' damping isn't calculated, but taken as 0.1 eV. The transitions between bands are smeared by 0.1 eV, and their lifetimes, which would smooth peaks and dips, are left out.", "A reflectance is a flat surface's at normal incidence, and the colour is that of its mirror reflection in daylight. They and ε are means over polarisations. The film is free-standing and has that mean ε, and the sunlight is AM1.5G. The sphere is far smaller than the wavelength, and a value for a range is a mean over photon energy.", "The lowest plasmon is taken as the first energy at which ε₁ rises through zero with an ε₂ under 2, or under 5 if that zero is sharp. The strongest peak of energy loss can lie far higher. Over 8 eV ε₁ often grazes zero, so the plasmon can be many eV wide, and another zero could have counted. Its energy hasn't been tested against measurement."], "values": {"unscreened_plasma_energy_of_free_electrons_eV": 3.15, "least_unscreened_plasma_energy_over_polarisations_eV": 2.39, "polarisation_of_plasmon_and_onset": "along a", "lowest_plasmon_eV": 16.83, "interband_onset_eV": null, "reflectance_percent": {"450 nm": 48, "550 nm": 50, "633 nm": 52, "650 nm": 52}, "permittivity_at_633_nm": {"ε1": 1.4, "ε2": 19}, "interband_ε2": {"0.5 eV": 51, "0.75 eV": 36, "1 eV": 26, "1.25 eV": 25, "1.5 eV": 26, "2 eV": 19, "3 eV": 14, "5 eV": 7.9}, "colour_CIELAB": {"L*": 76, "a*": 1, "b*": 2, "C*": 3}, "sunlight_absorbed_by_an_opaque_piece_percent": 46, "daylight_through_a_10_nm_film_percent": 26, "width_of_hyperbolic_range_eV": 0.0, "absorption_of_a_small_sphere_in_water_um2_per_um3": {"400 to 700 nm": 15, "700 to 1350 nm": 5.2}, "mean_interband_ε2_from_800_to_2500_nm": 31}, "structure": {"cell": {"a": 3.637, "b": 12.075, "c": 9.672}, "sites": [["Zr", "4c", 0, 0.0438, 0.25], ["Zr", "8f", 0, 0.36, 0.0502], ["Tl", "4c", 0, 0.7407, 0.25], ["S", "4a", 0, 0, 0]], "relaxed_in": "r²SCAN", "starting_structure": "a calculated one from the Alexandria database"}, "ground_state": {"method": "r²SCAN", "program": "dft", "energy_above_hull_meV_per_atom": 9, "magnetic_order": "none"}, "notes_on_the_results": {"notes": ["The free electrons' plasma energy is 3.15 eV (4.1 along a, 2.6 along b and 2.4 along c). The plasmon is given for light polarised along a, where the crystal conducts best. That polarisation's ε₁ first rises through zero at 1.24 eV, but with an ε₂ of 23 that is too damped to count as a plasmon. The lowest zero that is sharp, or has little loss, is the plasmon at 16.83 eV.", "For light polarised along a, the ε₂ of the transitions between bands is already over 1 at 0.3 eV, the lowest energy that is looked at, so no onset is given. A clear window, in which it stays under 1 just above the plasmon, is looked for only where the plasmon lies under 5 eV.", "The absorption of a small sphere of it in water has no strong, clear peak between 0.5 and 5 eV, but rises to 60 μm² per μm³ by 5 eV. The sphere's plasmon needs ε₁ near −3.5 and a small ε₂.", "From 4.47 eV to 5.40 eV, ε₁ is negative for one polarisation and positive for another, and that is the widest of several such stretches. But to count as hyperbolic it has to be larger in size than ε₂ in both, and no such range is 0.05 eV wide. Within that stretch it comes nearest at 5.00 eV, where ε is −1.9 + 7.1i along a, −1.1 + 7.5i along b and 2.1 + 9.3i along c."]}, "run_times": {"this_property": ["r²SCAN single point with independent-particle optics (10 atoms, 288 k-points, 144-point k-mesh for the optics, 147 bands, k·p interpolation between the k-points): 3.0 min on 4 vCPUs (Intel Xeon)."]}}